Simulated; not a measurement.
{"material": "amorphous Fe₈₅.₄B₁₃.₂Hf₁.₄", "nominal_atomic_percent": {"B": 13.2, "Fe": 85.4, "Hf": 1.4}, "how_its_cells_were_made": "The learned potential PET-OMat-S 1.0 cooled 4 melts of about 100 atoms (starting temperature 2500 to 2600 K) at 68 to 72 K/ps, with its pressure corrected to DFT's, to 45% of their starting temperature, and then to 300 K in a few ps. VASP, in r²SCAN at one k-point, with collinear spin from a ferromagnetic start, then relaxed each glass's atoms and volume at 0 K. So fast a quench leaves more disorder than a real glass has, and the composition may really crystallise or unmix.", "cell": "Number 1 of 4. One cell's values scatter about the glass's.", "atoms_in_the_cell": {"B": 14, "Fe": 87, "Hf": 1}, "structure": {"method": "A learned potential's quench, relaxed in r²SCAN by VASP.", "cubic_cell_side_angstrom": 10.444, "positions_angstrom": {"B": [[0.04, 7.1, 3.13], [7.22, 5.45, 2.77], [7.65, 0.25, 1.2], [4.04, 5.13, 0.21], [9.44, 4.09, 4.31], [8.21, 0.54, 5.68], [2.12, 7.23, 8.15], [4.76, 1.36, 6.27], [5.81, 4.18, 5.74], [4.18, 8.41, 3.23], [2.12, 2.7, 1.18], [4.94, 9.27, 0.05], [9.14, 0.27, 4.19], [1.38, 9.57, 4.67]], "Fe": [[2.6, 10.03, 3.08], [5.79, 4.62, 1.39], [1.9, 3.89, 7.83], [1.74, 6.17, 6.32], [9.15, 2.27, 5.07], [5.98, 8.85, 4.22], [9.31, 5.23, 2.53], [4.3, 7.03, 4.84], [10.4, 9.33, 3.16], [9.21, 1.72, 0.03], [10.0, 4.15, 6.5], [3.76, 6.39, 2.18], [8.2, 9.42, 7.39], [8.25, 9.03, 5.03], [2.54, 0.7, 5.57], [3.18, 1.92, 7.57], [1.9, 10.22, 7.98], [5.91, 4.92, 9.44], [3.53, 8.67, 1.35], [0.61, 1.85, 7.16], [2.72, 2.17, 3.35], [0.53, 5.87, 8.4], [6.07, 5.71, 7.01], [1.28, 5.59, 2.12], [5.25, 2.44, 2.81], [3.35, 8.55, 9.19], [7.68, 4.89, 4.9], [0.8, 8.17, 9.68], [3.83, 4.95, 6.19], [9.16, 1.29, 2.42], [6.98, 2.2, 1.25], [6.58, 2.29, 5.42], [4.17, 2.91, 5.11], [3.51, 5.53, 8.58], [7.13, 2.82, 9.35], [1.71, 3.3, 5.47], [1.57, 1.88, 9.66], [4.26, 2.97, 9.98], [9.37, 7.58, 1.42], [8.97, 7.9, 9.36], [6.83, 7.13, 8.69], [5.0, 7.08, 10.41], [9.66, 9.83, 0.71], [5.81, 9.22, 8.64], [5.77, 0.71, 0.08], [10.01, 3.46, 8.97], [5.08, 3.39, 7.56], [0.15, 3.43, 0.99], [0.06, 7.93, 5.1], [2.7, 5.02, 4.05], [10.23, 5.75, 0.15], [2.43, 6.58, 10.41], [5.49, 9.95, 2.15], [2.34, 8.59, 6.16], [2.0, 4.29, 10.21], [5.88, 1.2, 8.09], [0.26, 5.64, 4.53], [8.34, 7.06, 3.76], [0.62, 3.38, 3.28], [10.15, 10.43, 8.79], [6.34, 10.38, 6.09], [7.73, 3.36, 3.13], [4.2, 9.9, 6.96], [1.27, 8.0, 1.55], [0.96, 1.14, 1.73], [3.5, 3.95, 1.92], [1.82, 10.04, 0.21], [5.36, 4.86, 3.83], [8.29, 4.09, 0.62], [0.66, 1.08, 4.13], [4.21, 7.38, 7.26], [6.04, 7.19, 2.52], [3.55, 1.12, 1.31], [6.33, 8.01, 6.36], [7.8, 0.12, 9.45], [8.01, 9.23, 2.64], [0.27, 8.26, 7.45], [2.15, 7.61, 3.79], [6.99, 8.77, 0.44], [4.64, 0.56, 4.29], [7.5, 6.34, 0.64], [3.8, 0.42, 9.38], [7.11, 0.78, 3.64], [8.42, 5.31, 8.9], [10.32, 10.26, 6.06], [8.54, 1.57, 7.5], [7.57, 3.8, 7.16]], "Hf": [[8.75, 6.64, 6.64]]}}, "density": {"method": "The volume that VASP's r²SCAN gave after the learned potential's quench.", "known_error": "Against 31 measured amorphous metals it was 3% high on average, and its root-mean-square error in a change was 9%.", "g_per_cm3": 7.56}}